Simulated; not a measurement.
{"material": "amorphous Si₀.₉B₀.₁O₀.₄₃N₁.₀₁ on 4H-SiC", "family": "amorphous insulators on GaN and silicon carbide", "design": {"channel": "4H-SiC", "host": "Si", "guest": "B", "share": 0.1, "nitrogen": 0.7}, "what": "one periodic stack of amorphous Si₀.₉B₀.₁O₀.₄₃N₁.₀₁ and 4H-SiC(0001), with two interfaces", "formula": "B5C120H24N57O24Si165", "method": "Quenched from the melt with the learned potential PET-MAD, and partly relaxed in r²SCAN with the channel's inner planes held. The barriers use this stack's line-up, HSE06 edges for the channel, and dielectric-dependent PBE0 edges for the vibrating glass. The channel is two mirrored halves, whose backs are capped with hydrogen and face each other across a gap.", "check_against_measurements": {"summary": "Barriers for holes were compared with 18 photoemission values from three groups, mostly of simple oxides on GaN. A change of insulator within one group's values was 0.63 eV off, against 1.03 eV for predicting no change, but among the metal oxides alone it was hardly better than predicting no change. Barriers for electrons failed the same check (1.6 eV off, no better than no change), and oxynitrides, the interface's own dipole and the other properties are unchecked.", "properties": {"barrier for holes": {"bar": "missed, with an error in a change of 0.63 eV, where 0.5 was allowed and predicting no change gives 1.03", "least_change_taken_as_resolved": "0.65 eV"}}, "failed": {"barrier for electrons": "an error in a change of 1.63 eV, against a bar of 0.50 and 1.60 for predicting no change"}}, "known_limit": "Against 12 measured cases on GaN and SiC, ten of this method's conduction edges were within about 0.8 eV, as often high as low. MgO's was about 3 eV too low, and that of an oxide of Al and Ti 1.5 eV too high. So a change in the barrier for electrons between insulators was no better than predicting none.", "caveats": ["By our own rule, a cell is partly crystallised if its cations' strongest Bragg peak is over half a perfect crystal's. Glassy ones have 0.15 to 0.4 of it, and some lie between.", "The hybrid's gaps of these glasses can miss those of real films by about 2 eV either way. Silica's is 9.9 eV against a measured 8.9 (Afanas'ev and Stesmans, 2000), and MgO's barriers on GaN are 2.3 eV for holes and 0.1 for electrons, against a measured 1.2 and 2.8 (Supardan and colleagues, 2019)."], "quench_ps": 13.8, "partly_crystallised": false, "strongest_bragg_peak_of_the_cations": 0.264, "barriers_ev": {"electrons": 1.603, "holes": 1.101}, "r2scan_gap_at_one_k_point_ev": 2.351, "largest_force_left_ev_angstrom": 0.129, "structure_from_learned_potential": {"lattice_angstrom": [[9.228, 5.328, 0.0], [-9.228, 5.328, 0.0], [0.0, 0.0, 44.473]], "sites_fractional": [["Si", 0.0011, 0.5094, 0.6177], ["Si", 0.1642, 0.8403, 0.6146], ["Si", 0.9925, 0.9963, 0.6155], ["Si", 0.1622, 0.3325, 0.6169], ["Si", 0.3324, 0.6683, 0.6136], ["Si", 0.3292, 0.1683, 0.6167], ["Si", 0.4965, 0.5021, 0.6164], ["Si", 0.6632, 0.8327, 0.6154], ["Si", 0.4971, 0.9984, 0.6162], ["Si", 0.6696, 0.336, 0.6184], ["Si", 0.8286, 0.6647, 0.6164], ["Si", 0.8418, 0.1775, 0.6193], ["C", 0.1665, 0.6724, 0.6019], ["C", 0.3344, 0.0053, 0.6014], ["C", 0.1614, 0.1653, 0.602], ["C", 0.3293, 0.4984, 0.6015], ["C", 0.5003, 0.8357, 0.6006], ["C", 0.4994, 0.3347, 0.604], ["C", 0.6638, 0.6661, 0.6015], ["C", 0.8303, 0.0042, 0.6033], ["C", 0.6679, 0.1673, 0.6049], ["C", 0.8318, 0.5008, 0.6024], ["C", 0.995, 0.8319, 0.6012], ["C", 0.0014, 0.3404, 0.6029], ["Si", 0.1661, 0.6673, 0.5595], ["Si", 0.3337, 0.0013, 0.5594], ["Si", 0.1656, 0.1663, 0.5597], ["Si", 0.3323, 0.4992, 0.5594], ["Si", 0.5005, 0.834, 0.559], ["Si", 0.5001, 0.3337, 0.5604], ["Si", 0.666, 0.666, 0.5595], ["Si", 0.8328, 0.0013, 0.5601], ["Si", 0.6673, 0.1669, 0.5607], ["Si", 0.8329, 0.5001, 0.56], ["Si", 0.999, 0.8327, 0.5592], ["Si", 0.0003, 0.3347, 0.5602], ["C", 0.1667, 0.5, 0.5455], ["C", 0.3333, 0.8333, 0.5455], ["C", 0.1667, 1.0, 0.5455], ["C", 0.3333, 0.3333, 0.5455], ["C", 0.5, 0.6667, 0.5455], ["C", 0.5, 0.1667, 0.5455], ["C", 0.6667, 0.5, 0.5455], ["C", 0.8333, 0.8333, 0.5455], ["C", 0.6667, 1.0, 0.5455], ["C", 0.8333, 0.3333, 0.5455], ["C", 0.0, 0.6667, 0.5455], ["C", 0.0, 0.1667, 0.5455], ["Si", 0.1667, 0.5, 0.503], ["Si", 0.3333, 0.8333, 0.503], ["Si", 0.1667, 1.0, 0.503], ["Si", 0.3333, 0.3333, 0.503], ["Si", 0.5, 0.6667, 0.503], ["Si", 0.5, 0.1667, 0.503], ["Si", 0.6667, 0.5, 0.503], ["Si", 0.8333, 0.8333, 0.503], ["Si", 0.6667, 1.0, 0.503], ["Si", 0.8333, 0.3333, 0.503], ["Si", 0.0, 0.6667, 0.503], ["Si", 0.0, 0.1667, 0.503], ["C", 0.1667, 0.6667, 0.4888], ["C", 0.3333, 0.0, 0.4888], ["C", 0.1667, 0.1667, 0.4888], ["C", 0.3333, 0.5, 0.4888], ["C", 0.5, 0.8333, 0.4888], ["C", 0.5, 0.3333, 0.4888], ["C", 0.6667, 0.6667, 0.4888], ["C", 0.8333, 0.0, 0.4888], ["C", 0.6667, 0.1667, 0.4888], ["C", 0.8333, 0.5, 0.4888], ["C", 0.0, 0.8333, 0.4888], ["C", 0.0, 0.3333, 0.4888], ["Si", 0.1667, 0.6667, 0.4463], ["Si", 0.3333, 0.0, 0.4463], ["Si", 0.1667, 0.1667, 0.4463], ["Si", 0.3333, 0.5, 0.4463], ["Si", 0.5, 0.8333, 0.4463], ["Si", 0.5, 0.3333, 0.4463], ["Si", 0.6667, 0.6667, 0.4463], ["Si", 0.8333, 0.0, 0.4463], ["Si", 0.6667, 0.1667, 0.4463], ["Si", 0.8333, 0.5, 0.4463], ["Si", 0.0, 0.8333, 0.4463], ["Si", 0.0, 0.3333, 0.4463], ["C", 1.0, 0.5, 0.4323], ["C", 0.1667, 0.8333, 0.4323], ["C", 0.0, 0.0, 0.4323], ["C", 0.1667, 0.3333, 0.4323], ["C", 0.3333, 0.6667, 0.4323], ["C", 0.3333, 0.1667, 0.4323], ["C", 0.5, 0.5, 0.4323], ["C", 0.6667, 0.8333, 0.4323], ["C", 0.5, 1.0, 0.4323], ["C", 0.6667, 0.3333, 0.4323], ["C", 0.8333, 0.6667, 0.4323], ["C", 0.8333, 0.1667, 0.4323], ["Si", 1.0, 0.5, 0.3897], ["Si", 0.1667, 0.8333, 0.3897], ["Si", 0.0, 0.0, 0.3897], ["Si", 0.1667, 0.3333, 0.3897], ["Si", 0.3333, 0.6667, 0.3897], ["Si", 0.3333, 0.1667, 0.3897], ["Si", 0.5, 0.5, 0.3897], ["Si", 0.6667, 0.8333, 0.3897], ["Si", 0.5, 1.0, 0.3897], ["Si", 0.6667, 0.3333, 0.3897], ["Si", 0.8333, 0.6667, 0.3897], ["Si", 0.8333, 0.1667, 0.3897], ["C", 0.1667, 0.6667, 0.3756], ["C", 0.3333, 0.0, 0.3756], ["C", 0.1667, 0.1667, 0.3756], ["C", 0.3333, 0.5, 0.3756], ["C", 0.5, 0.8333, 0.3756], ["C", 0.5, 0.3333, 0.3756], ["C", 0.6667, 0.6667, 0.3756], ["C", 0.8333, 0.0, 0.3756], ["C", 0.6667, 0.1667, 0.3756], ["C", 0.8333, 0.5, 0.3756], ["C", 0.0, 0.8333, 0.3756], ["C", 0.0, 0.3333, 0.3756], ["H", 0.1667, 0.6667, 0.3515], ["H", 0.3333, 0.0, 0.3515], ["H", 0.1667, 0.1667, 0.3515], ["H", 0.3333, 0.5, 0.3515], ["H", 0.5, 0.8333, 0.3515], ["H", 0.5, 0.3333, 0.3515], ["H", 0.6667, 0.6667, 0.3515], ["H", 0.8333, 0.0, 0.3515], ["H", 0.6667, 0.1667, 0.3515], ["H", 0.8333, 0.5, 0.3515], ["H", 0.0, 0.8333, 0.3515], ["H", 0.0, 0.3333, 0.3515], ["Si", 0.9979, 0.4987, 0.0003], ["Si", 0.1713, 0.8408, 0.9978], ["Si", 0.0068, 0.0072, 0.0005], ["Si", 0.17, 0.3431, 0.9984], ["Si", 0.3447, 0.6707, 0.0006], ["Si", 0.3368, 0.1713, 1.0], ["Si", 0.502, 0.498, 0.0016], ["Si", 0.6774, 0.8375, 0.9996], ["Si", 0.5, 0.0002, 0.0008], ["Si", 0.6663, 0.329, 0.9989], ["Si", 0.8297, 0.6689, 0.9979], ["Si", 0.8318, 0.1657, 0.0009], ["C", 0.1713, 0.6705, 0.0115], ["C", 0.3342, 0.0025, 0.0145], ["C", 0.1717, 0.1748, 0.0136], ["C", 0.3363, 0.5019, 0.015], ["C", 0.5075, 0.8373, 0.0141], ["C", 0.504, 0.3333, 0.0146], ["C", 0.6671, 0.6676, 0.0143], ["C", 0.8394, 0.0038, 0.015], ["C", 0.6675, 0.167, 0.0147], ["C", 0.8321, 0.5022, 0.0125], ["C", 0.0016, 0.8344, 0.0124], ["C", 0.0009, 0.3338, 0.014], ["Si", 0.1676, 0.6679, 0.0558], ["Si", 0.3332, 0.0004, 0.0566], ["Si", 0.1676, 0.1686, 0.0564], ["Si", 0.3335, 0.4999, 0.057], ["Si", 0.5017, 0.834, 0.0566], ["Si", 0.5007, 0.3329, 0.0568], ["Si", 0.6668, 0.6671, 0.0566], ["Si", 0.8344, 0.0006, 0.0569], ["Si", 0.6667, 0.1669, 0.0569], ["Si", 0.8325, 0.5004, 0.0559], ["Si", 0.0003, 0.8332, 0.0558], ["Si", 0.0005, 0.333, 0.0566], ["C", 0.1667, 0.5, 0.0706], ["C", 0.3333, 0.8333, 0.0706], ["C", 0.1667, 1.0, 0.0706], ["C", 0.3333, 0.3333, 0.0706], ["C", 0.5, 0.6667, 0.0706], ["C", 0.5, 0.1667, 0.0706], ["C", 0.6667, 0.5, 0.0706], ["C", 0.8333, 0.8333, 0.0706], ["C", 0.6667, 1.0, 0.0706], ["C", 0.8333, 0.3333, 0.0706], ["C", 0.0, 0.6667, 0.0706], ["C", 0.0, 0.1667, 0.0706], ["Si", 0.1667, 0.5, 0.1132], ["Si", 0.3333, 0.8333, 0.1132], ["Si", 0.1667, 1.0, 0.1132], ["Si", 0.3333, 0.3333, 0.1132], ["Si", 0.5, 0.6667, 0.1132], ["Si", 0.5, 0.1667, 0.1132], ["Si", 0.6667, 0.5, 0.1132], ["Si", 0.8333, 0.8333, 0.1132], ["Si", 0.6667, 1.0, 0.1132], ["Si", 0.8333, 0.3333, 0.1132], ["Si", 0.0, 0.6667, 0.1132], ["Si", 0.0, 0.1667, 0.1132], ["C", 0.1667, 0.6667, 0.1274], ["C", 0.3333, 0.0, 0.1274], ["C", 0.1667, 0.1667, 0.1274], ["C", 0.3333, 0.5, 0.1274], ["C", 0.5, 0.8333, 0.1274], ["C", 0.5, 0.3333, 0.1274], ["C", 0.6667, 0.6667, 0.1274], ["C", 0.8333, 0.0, 0.1274], ["C", 0.6667, 0.1667, 0.1274], ["C", 0.8333, 0.5, 0.1274], ["C", 0.0, 0.8333, 0.1274], ["C", 0.0, 0.3333, 0.1274], ["Si", 0.1667, 0.6667, 0.1699], ["Si", 0.3333, 0.0, 0.1699], ["Si", 0.1667, 0.1667, 0.1699], ["Si", 0.3333, 0.5, 0.1699], ["Si", 0.5, 0.8333, 0.1699], ["Si", 0.5, 0.3333, 0.1699], ["Si", 0.6667, 0.6667, 0.1699], ["Si", 0.8333, 0.0, 0.1699], ["Si", 0.6667, 0.1667, 0.1699], ["Si", 0.8333, 0.5, 0.1699], ["Si", 0.0, 0.8333, 0.1699], ["Si", 0.0, 0.3333, 0.1699], ["C", 1.0, 0.5, 0.1839], ["C", 0.1667, 0.8333, 0.1839], ["C", 0.0, 0.0, 0.1839], ["C", 0.1667, 0.3333, 0.1839], ["C", 0.3333, 0.6667, 0.1839], ["C", 0.3333, 0.1667, 0.1839], ["C", 0.5, 0.5, 0.1839], ["C", 0.6667, 0.8333, 0.1839], ["C", 0.5, 1.0, 0.1839], ["C", 0.6667, 0.3333, 0.1839], ["C", 0.8333, 0.6667, 0.1839], ["C", 0.8333, 0.1667, 0.1839], ["Si", 1.0, 0.5, 0.2265], ["Si", 0.1667, 0.8333, 0.2265], ["Si", 0.0, 0.0, 0.2265], ["Si", 0.1667, 0.3333, 0.2265], ["Si", 0.3333, 0.6667, 0.2265], ["Si", 0.3333, 0.1667, 0.2265], ["Si", 0.5, 0.5, 0.2265], ["Si", 0.6667, 0.8333, 0.2265], ["Si", 0.5, 1.0, 0.2265], ["Si", 0.6667, 0.3333, 0.2265], ["Si", 0.8333, 0.6667, 0.2265], ["Si", 0.8333, 0.1667, 0.2265], ["C", 0.1667, 0.6667, 0.2406], ["C", 0.3333, 0.0, 0.2406], ["C", 0.1667, 0.1667, 0.2406], ["C", 0.3333, 0.5, 0.2406], ["C", 0.5, 0.8333, 0.2406], ["C", 0.5, 0.3333, 0.2406], ["C", 0.6667, 0.6667, 0.2406], ["C", 0.8333, 0.0, 0.2406], ["C", 0.6667, 0.1667, 0.2406], ["C", 0.8333, 0.5, 0.2406], ["C", 0.0, 0.8333, 0.2406], ["C", 0.0, 0.3333, 0.2406], ["H", 0.1667, 0.6667, 0.2647], ["H", 0.3333, 0.0, 0.2647], ["H", 0.1667, 0.1667, 0.2647], ["H", 0.3333, 0.5, 0.2647], ["H", 0.5, 0.8333, 0.2647], ["H", 0.5, 0.3333, 0.2647], ["H", 0.6667, 0.6667, 0.2647], ["H", 0.8333, 0.0, 0.2647], ["H", 0.6667, 0.1667, 0.2647], ["H", 0.8333, 0.5, 0.2647], ["H", 0.0, 0.8333, 0.2647], ["H", 0.0, 0.3333, 0.2647], ["Si", 0.5406, 0.3938, 0.8755], ["O", 0.9432, 0.5934, 0.7039], ["Si", 0.9762, 0.1963, 0.893], ["O", 0.6449, 0.1109, 0.9103], ["Si", 0.3455, 0.6962, 0.7904], ["N", 0.1859, 0.3905, 0.959], ["N", 0.3644, 0.8964, 0.9043], ["N", 0.8178, 0.6635, 0.656], ["N", 0.2653, 0.2219, 0.7992], ["N", 0.204, 0.3441, 0.7554], ["N", 0.7267, 0.1222, 0.7634], ["Si", 0.0553, 0.5532, 0.8248], ["O", 0.465, 0.1163, 0.7003], ["Si", 0.1235, 0.4463, 0.7426], ["N", 0.2463, 0.6433, 0.8236], ["O", 0.9012, 0.7487, 0.7632], ["O", 0.2639, 0.9123, 0.8329], ["Si", 0.4353, 0.9833, 0.822], ["Si", 0.5971, 0.6618, 0.7824], ["O", 0.5178, 0.3579, 0.9118], ["N", 0.1913, 0.878, 0.9586], ["Si", 0.2669, 0.2665, 0.8363], ["N", 0.6746, 0.3738, 0.8586], ["N", 0.8089, 0.1425, 0.9621], ["Si", 0.1744, 0.0298, 0.9466], ["N", 0.9761, 0.1447, 0.8042], ["B", 0.2651, 0.5299, 0.8341], ["N", 0.6385, 0.2962, 0.96], ["N", 0.7471, 0.4381, 0.7719], ["O", 0.1464, 0.2339, 0.8966], ["N", 0.9518, 0.1513, 0.7103], ["N", 0.4675, 0.5024, 0.6556], ["N", 0.1329, 0.0765, 0.8478], ["N", 0.9925, 0.5305, 0.6555], ["N", 0.7843, 0.2637, 0.8161], ["N", 0.7184, 0.73, 0.913], ["N", 0.4892, 0.9306, 0.7325], ["O", 0.8806, 0.2078, 0.6559], ["N", 0.5026, 0.1633, 0.8081], ["Si", 0.9716, 0.0027, 0.7189], ["O", 0.1343, 0.5787, 0.918], ["N", 0.3463, 0.6885, 0.6519], ["O", 0.9853, 0.6249, 0.8033], ["Si", 0.5287, 0.9679, 0.8886], ["Si", 0.2161, 0.14, 0.8835], ["N", 0.6419, 0.816, 0.7609], ["N", 0.4863, 0.6974, 0.706], ["N", 0.942, 0.3511, 0.7526], ["N", 0.2542, 0.4111, 0.8429], ["Si", 0.5471, 0.6628, 0.8959], ["O", 0.2582, 0.0009, 0.7817], ["O", 0.8068, 0.6707, 0.9609], ["O", 0.375, 0.668, 0.964], ["Si", 0.7993, 0.2998, 0.7782], ["N", 0.2448, 0.7486, 0.6989], ["N", 0.0188, 0.0252, 0.9613], ["N", 0.9946, 0.9073, 0.8071], ["O", 0.0445, 0.4107, 0.8081], ["Si", 0.152, 0.003, 0.668], ["O", 0.4502, 0.2888, 0.7545], ["Si", 0.3658, 0.7508, 0.7236], ["Si", 0.9506, 0.0186, 0.8343], ["N", 0.9757, 0.496, 0.8578], ["Si", 0.3719, 0.3884, 0.7406], ["Si", 0.7347, 0.6802, 0.8454], ["B", 0.5463, 0.0617, 0.714], ["B", 0.968, 0.8895, 0.7749], ["O", 0.4726, 0.9728, 0.6533], ["N", 0.4985, 0.9975, 0.9619], ["N", 0.4878, 0.476, 0.9628], ["Si", 0.8294, 0.5246, 0.6741], ["Si", 0.623, 0.2648, 0.6899], ["N", 0.9807, 0.9677, 0.6543], ["Si", 0.4873, 0.6712, 0.6675], ["Si", 0.6394, 0.4335, 0.7433], ["N", 0.6585, 0.8075, 0.6543], ["N", 0.7097, 0.6417, 0.8063], ["N", 0.3046, 0.1708, 0.6561], ["Si", 0.4988, 0.327, 0.9473], ["N", 0.6971, 0.1697, 0.7073], ["N", 0.0139, 0.0177, 0.7566], ["N", 0.8079, 0.8362, 0.7078], ["Si", 0.3633, 0.5199, 0.9487], ["Si", 0.3183, 0.8307, 0.665], ["N", 0.7211, 0.8479, 0.9616], ["N", 0.6937, 0.3523, 0.6566], ["Si", 0.383, 0.1714, 0.785], ["B", 0.832, 0.5055, 0.8669], ["Si", 0.6356, 0.2262, 0.8375], ["O", 0.3974, 0.5548, 0.9133], ["N", 0.5737, 0.5701, 0.866], ["Si", 0.6414, 0.741, 0.7263], ["O", 0.8538, 0.6372, 0.8539], ["N", 0.1831, 0.8667, 0.6535], ["Si", 0.6552, 0.1444, 0.9462], ["O", 0.1155, 0.0081, 0.7035], ["N", 0.0987, 0.443, 0.7033], ["Si", 0.9914, 0.4899, 0.8955], ["N", 0.164, 0.322, 0.6567], ["O", 0.443, 0.617, 0.7975], ["N", 0.8137, 0.8662, 0.8537], ["N", 0.3338, 0.178, 0.9603], ["Si", 0.5886, 0.949, 0.7649], ["N", 0.2658, 0.6336, 0.7541], ["N", 0.874, 0.0312, 0.9104], ["N", 0.4617, 0.8817, 0.7942], ["Si", 0.0195, 0.2794, 0.6801], ["Si", 0.1682, 0.974, 0.8166], ["Si", 0.8417, 0.6142, 0.7882], ["Si", 0.326, 0.3381, 0.669], ["Si", 0.8344, 0.1927, 0.7308], ["N", 0.6649, 0.4224, 0.7074], ["Si", 0.0688, 0.4324, 0.9404], ["O", 0.3454, 0.3526, 0.7056], ["N", 0.5818, 0.8368, 0.8866], ["Si", 0.8567, 0.016, 0.9484], ["Si", 0.082, 0.586, 0.6894], ["Si", 0.763, 0.8832, 0.8902], ["Si", 0.9358, 0.2544, 0.8252], ["B", 0.7459, 0.7404, 0.9452], ["O", 0.1868, 0.0264, 0.9101], ["N", 0.3748, 0.2549, 0.8637], ["O", 0.9798, 0.4733, 0.9644], ["N", 0.9248, 0.1603, 0.8566], ["Si", 0.8171, 0.8173, 0.6685], ["N", 0.5648, 0.5528, 0.7478], ["O", 0.8527, 0.5122, 0.8995], ["N", 0.9631, 0.3274, 0.9111], ["Si", 0.1045, 0.1822, 0.7776], ["N", 0.5487, 0.0488, 0.8527], ["Si", 0.3471, 0.9039, 0.9399]]}, "structure_after_r2scan": {"lattice_angstrom": [[9.228, 5.328, 0.0], [-9.228, 5.328, 0.0], [0.0, 0.0, 44.473]], "sites_fractional": [["Si", 0.9997, 0.5054, 0.6177], ["Si", 0.1633, 0.8371, 0.6146], ["Si", 0.9913, 0.993, 0.6155], ["Si", 0.1607, 0.3292, 0.6168], ["Si", 0.3316, 0.6656, 0.6136], ["Si", 0.328, 0.1654, 0.6166], ["Si", 0.4952, 0.499, 0.6163], ["Si", 0.6621, 0.8297, 0.6154], ["Si", 0.4954, 0.9949, 0.6162], ["Si", 0.6678, 0.332, 0.6185], ["Si", 0.8273, 0.6611, 0.6163], ["Si", 0.84, 0.1735, 0.6191], ["C", 0.1653, 0.6692, 0.6019], ["C", 0.3332, 0.0026, 0.6015], ["C", 0.1605, 0.1626, 0.6019], ["C", 0.3282, 0.4958, 0.6015], ["C", 0.4993, 0.8331, 0.6006], ["C", 0.4986, 0.332, 0.604], ["C", 0.663, 0.6636, 0.6014], ["C", 0.8293, 0.0013, 0.6033], ["C", 0.6663, 0.164, 0.6049], ["C", 0.8305, 0.4973, 0.6024], ["C", 0.9941, 0.8289, 0.6012], ["C", 0.9999, 0.3372, 0.6028], ["Si", 0.166, 0.6669, 0.5595], ["Si", 0.3336, 0.001, 0.5594], ["Si", 0.1653, 0.1657, 0.5597], ["Si", 0.332, 0.4988, 0.5594], ["Si", 0.5005, 0.8338, 0.559], ["Si", 0.5, 0.3331, 0.5604], ["Si", 0.6658, 0.6655, 0.5594], ["Si", 0.8326, 0.0008, 0.5601], ["Si", 0.6669, 0.166, 0.5607], ["Si", 0.8327, 0.4995, 0.56], ["Si", 0.9989, 0.8321, 0.5592], ["Si", 0.0002, 0.3342, 0.5601], ["C", 0.1667, 0.5, 0.5455], ["C", 0.3333, 0.8333, 0.5455], ["C", 0.1667, 1.0, 0.5455], ["C", 0.3333, 0.3333, 0.5455], ["C", 0.5, 0.6667, 0.5455], ["C", 0.5, 0.1667, 0.5455], ["C", 0.6667, 0.5, 0.5455], ["C", 0.8333, 0.8333, 0.5455], ["C", 0.6667, 1.0, 0.5455], ["C", 0.8333, 0.3333, 0.5455], ["C", 0.0, 0.6667, 0.5455], ["C", 0.0, 0.1667, 0.5455], ["Si", 0.1667, 0.5, 0.503], ["Si", 0.3333, 0.8333, 0.503], ["Si", 0.1667, 1.0, 0.503], ["Si", 0.3333, 0.3333, 0.503], ["Si", 0.5, 0.6667, 0.503], ["Si", 0.5, 0.1667, 0.503], ["Si", 0.6667, 0.5, 0.503], ["Si", 0.8333, 0.8333, 0.503], ["Si", 0.6667, 1.0, 0.503], ["Si", 0.8333, 0.3333, 0.503], ["Si", 0.0, 0.6667, 0.503], ["Si", 0.0, 0.1667, 0.503], ["C", 0.1667, 0.6667, 0.4888], ["C", 0.3333, 0.0, 0.4888], ["C", 0.1667, 0.1667, 0.4888], ["C", 0.3333, 0.5, 0.4888], ["C", 0.5, 0.8333, 0.4888], ["C", 0.5, 0.3333, 0.4888], ["C", 0.6667, 0.6667, 0.4888], ["C", 0.8333, 0.0, 0.4888], ["C", 0.6667, 0.1667, 0.4888], ["C", 0.8333, 0.5, 0.4888], ["C", 0.0, 0.8333, 0.4888], ["C", 0.0, 0.3333, 0.4888], ["Si", 0.1667, 0.6667, 0.4463], ["Si", 0.3333, 0.0, 0.4463], ["Si", 0.1667, 0.1667, 0.4463], ["Si", 0.3333, 0.5, 0.4463], ["Si", 0.5, 0.8333, 0.4463], ["Si", 0.5, 0.3333, 0.4463], ["Si", 0.6667, 0.6667, 0.4463], ["Si", 0.8333, 0.0, 0.4463], ["Si", 0.6667, 0.1667, 0.4463], ["Si", 0.8333, 0.5, 0.4463], ["Si", 0.0, 0.8333, 0.4463], ["Si", 0.0, 0.3333, 0.4463], ["C", 1.0, 0.5, 0.4323], ["C", 0.1667, 0.8333, 0.4323], ["C", 0.0, 0.0, 0.4323], ["C", 0.1667, 0.3333, 0.4323], ["C", 0.3333, 0.6667, 0.4323], ["C", 0.3333, 0.1667, 0.4323], ["C", 0.5, 0.5, 0.4323], ["C", 0.6667, 0.8333, 0.4323], ["C", 0.5, 1.0, 0.4323], ["C", 0.6667, 0.3333, 0.4323], ["C", 0.8333, 0.6667, 0.4323], ["C", 0.8333, 0.1667, 0.4323], ["Si", 1.0, 0.5, 0.3897], ["Si", 0.1667, 0.8333, 0.3897], ["Si", 0.0, 0.0, 0.3897], ["Si", 0.1667, 0.3333, 0.3897], ["Si", 0.3333, 0.6667, 0.3897], ["Si", 0.3333, 0.1667, 0.3897], ["Si", 0.5, 0.5, 0.3897], ["Si", 0.6667, 0.8333, 0.3897], ["Si", 0.5, 1.0, 0.3897], ["Si", 0.6667, 0.3333, 0.3897], ["Si", 0.8333, 0.6667, 0.3897], ["Si", 0.8333, 0.1667, 0.3897], ["C", 0.1667, 0.6667, 0.3756], ["C", 0.3333, 0.0, 0.3756], ["C", 0.1667, 0.1667, 0.3756], ["C", 0.3333, 0.5, 0.3756], ["C", 0.5, 0.8333, 0.3756], ["C", 0.5, 0.3333, 0.3756], ["C", 0.6667, 0.6667, 0.3756], ["C", 0.8333, 0.0, 0.3756], ["C", 0.6667, 0.1667, 0.3756], ["C", 0.8333, 0.5, 0.3756], ["C", 0.0, 0.8333, 0.3756], ["C", 0.0, 0.3333, 0.3756], ["H", 0.1667, 0.6667, 0.3515], ["H", 0.3333, 0.0, 0.3515], ["H", 0.1667, 0.1667, 0.3515], ["H", 0.3333, 0.5, 0.3515], ["H", 0.5, 0.8333, 0.3515], ["H", 0.5, 0.3333, 0.3515], ["H", 0.6667, 0.6667, 0.3515], ["H", 0.8333, 0.0, 0.3515], ["H", 0.6667, 0.1667, 0.3515], ["H", 0.8333, 0.5, 0.3515], ["H", 0.0, 0.8333, 0.3515], ["H", 0.0, 0.3333, 0.3515], ["Si", 0.9975, 0.497, 0.0002], ["Si", 0.1706, 0.8391, 0.9981], ["Si", 0.0058, 0.0055, 0.0007], ["Si", 0.1693, 0.3417, 0.9986], ["Si", 0.3437, 0.6686, 0.0007], ["Si", 0.336, 0.1696, 0.0002], ["Si", 0.5017, 0.4969, 0.0016], ["Si", 0.6763, 0.8355, 0.9997], ["Si", 0.4988, 0.9984, 0.0008], ["Si", 0.6661, 0.3278, 0.9989], ["Si", 0.8297, 0.6675, 0.9981], ["Si", 0.8309, 0.164, 0.0008], ["C", 0.1705, 0.6685, 0.0114], ["C", 0.3338, 0.0013, 0.0146], ["C", 0.171, 0.1733, 0.0138], ["C", 0.3359, 0.5004, 0.0151], ["C", 0.5065, 0.8358, 0.0141], ["C", 0.5035, 0.3323, 0.0146], ["C", 0.6667, 0.666, 0.0145], ["C", 0.8384, 0.0025, 0.015], ["C", 0.6668, 0.1656, 0.0147], ["C", 0.8322, 0.501, 0.0125], ["C", 0.0009, 0.8332, 0.0125], ["C", 0.0001, 0.3323, 0.0141], ["Si", 0.1675, 0.6675, 0.0557], ["Si", 0.3332, 0.0003, 0.0566], ["Si", 0.1675, 0.1685, 0.0564], ["Si", 0.3335, 0.4996, 0.057], ["Si", 0.5016, 0.8337, 0.0565], ["Si", 0.5007, 0.3327, 0.0568], ["Si", 0.6666, 0.6667, 0.0566], ["Si", 0.8343, 0.0005, 0.0569], ["Si", 0.6665, 0.1666, 0.0568], ["Si", 0.8324, 0.5001, 0.0558], ["Si", 0.0, 0.8329, 0.0558], ["Si", 0.0003, 0.3324, 0.0565], ["C", 0.1667, 0.5, 0.0706], ["C", 0.3333, 0.8333, 0.0706], ["C", 0.1667, 1.0, 0.0706], ["C", 0.3333, 0.3333, 0.0706], ["C", 0.5, 0.6667, 0.0706], ["C", 0.5, 0.1667, 0.0706], ["C", 0.6667, 0.5, 0.0706], ["C", 0.8333, 0.8333, 0.0706], ["C", 0.6667, 1.0, 0.0706], ["C", 0.8333, 0.3333, 0.0706], ["C", 0.0, 0.6667, 0.0706], ["C", 0.0, 0.1667, 0.0706], ["Si", 0.1667, 0.5, 0.1132], ["Si", 0.3333, 0.8333, 0.1132], ["Si", 0.1667, 1.0, 0.1132], ["Si", 0.3333, 0.3333, 0.1132], ["Si", 0.5, 0.6667, 0.1132], ["Si", 0.5, 0.1667, 0.1132], ["Si", 0.6667, 0.5, 0.1132], ["Si", 0.8333, 0.8333, 0.1132], ["Si", 0.6667, 1.0, 0.1132], ["Si", 0.8333, 0.3333, 0.1132], ["Si", 0.0, 0.6667, 0.1132], ["Si", 0.0, 0.1667, 0.1132], ["C", 0.1667, 0.6667, 0.1274], ["C", 0.3333, 0.0, 0.1274], ["C", 0.1667, 0.1667, 0.1274], ["C", 0.3333, 0.5, 0.1274], ["C", 0.5, 0.8333, 0.1274], ["C", 0.5, 0.3333, 0.1274], ["C", 0.6667, 0.6667, 0.1274], ["C", 0.8333, 0.0, 0.1274], ["C", 0.6667, 0.1667, 0.1274], ["C", 0.8333, 0.5, 0.1274], ["C", 0.0, 0.8333, 0.1274], ["C", 0.0, 0.3333, 0.1274], ["Si", 0.1667, 0.6667, 0.1699], ["Si", 0.3333, 0.0, 0.1699], ["Si", 0.1667, 0.1667, 0.1699], ["Si", 0.3333, 0.5, 0.1699], ["Si", 0.5, 0.8333, 0.1699], ["Si", 0.5, 0.3333, 0.1699], ["Si", 0.6667, 0.6667, 0.1699], ["Si", 0.8333, 0.0, 0.1699], ["Si", 0.6667, 0.1667, 0.1699], ["Si", 0.8333, 0.5, 0.1699], ["Si", 0.0, 0.8333, 0.1699], ["Si", 0.0, 0.3333, 0.1699], ["C", 1.0, 0.5, 0.1839], ["C", 0.1667, 0.8333, 0.1839], ["C", 0.0, 0.0, 0.1839], ["C", 0.1667, 0.3333, 0.1839], ["C", 0.3333, 0.6667, 0.1839], ["C", 0.3333, 0.1667, 0.1839], ["C", 0.5, 0.5, 0.1839], ["C", 0.6667, 0.8333, 0.1839], ["C", 0.5, 1.0, 0.1839], ["C", 0.6667, 0.3333, 0.1839], ["C", 0.8333, 0.6667, 0.1839], ["C", 0.8333, 0.1667, 0.1839], ["Si", 1.0, 0.5, 0.2265], ["Si", 0.1667, 0.8333, 0.2265], ["Si", 0.0, 0.0, 0.2265], ["Si", 0.1667, 0.3333, 0.2265], ["Si", 0.3333, 0.6667, 0.2265], ["Si", 0.3333, 0.1667, 0.2265], ["Si", 0.5, 0.5, 0.2265], ["Si", 0.6667, 0.8333, 0.2265], ["Si", 0.5, 1.0, 0.2265], ["Si", 0.6667, 0.3333, 0.2265], ["Si", 0.8333, 0.6667, 0.2265], ["Si", 0.8333, 0.1667, 0.2265], ["C", 0.1667, 0.6667, 0.2406], ["C", 0.3333, 0.0, 0.2406], ["C", 0.1667, 0.1667, 0.2406], ["C", 0.3333, 0.5, 0.2406], ["C", 0.5, 0.8333, 0.2406], ["C", 0.5, 0.3333, 0.2406], ["C", 0.6667, 0.6667, 0.2406], ["C", 0.8333, 0.0, 0.2406], ["C", 0.6667, 0.1667, 0.2406], ["C", 0.8333, 0.5, 0.2406], ["C", 0.0, 0.8333, 0.2406], ["C", 0.0, 0.3333, 0.2406], ["H", 0.1667, 0.6667, 0.2647], ["H", 0.3333, 0.0, 0.2647], ["H", 0.1667, 0.1667, 0.2647], ["H", 0.3333, 0.5, 0.2647], ["H", 0.5, 0.8333, 0.2647], ["H", 0.5, 0.3333, 0.2647], ["H", 0.6667, 0.6667, 0.2647], ["H", 0.8333, 0.0, 0.2647], ["H", 0.6667, 0.1667, 0.2647], ["H", 0.8333, 0.5, 0.2647], ["H", 0.0, 0.8333, 0.2647], ["H", 0.0, 0.3333, 0.2647], ["Si", 0.5369, 0.3862, 0.8756], ["O", 0.9379, 0.5833, 0.704], ["Si", 0.973, 0.1907, 0.893], ["O", 0.6415, 0.1061, 0.9103], ["Si", 0.3428, 0.688, 0.7906], ["N", 0.1849, 0.3896, 0.9592], ["N", 0.3613, 0.8921, 0.9044], ["N", 0.8156, 0.6581, 0.656], ["N", 0.2558, 0.1935, 0.7998], ["N", 0.2012, 0.3333, 0.7562], ["N", 0.7231, 0.1143, 0.7633], ["Si", 0.0527, 0.545, 0.8248], ["O", 0.461, 0.1077, 0.7005], ["Si", 0.12, 0.4367, 0.7431], ["N", 0.2434, 0.6339, 0.8236], ["O", 0.8961, 0.7382, 0.7632], ["O", 0.2608, 0.9101, 0.8316], ["Si", 0.4318, 0.9752, 0.822], ["Si", 0.5948, 0.6548, 0.7823], ["O", 0.5131, 0.3521, 0.9118], ["N", 0.1903, 0.8769, 0.959], ["Si", 0.2624, 0.2538, 0.8365], ["N", 0.6704, 0.365, 0.8587], ["N", 0.8051, 0.1372, 0.9621], ["Si", 0.1728, 0.0279, 0.9469], ["N", 0.9731, 0.1361, 0.8045], ["B", 0.2637, 0.5201, 0.8333], ["N", 0.6355, 0.2921, 0.9601], ["N", 0.7435, 0.4302, 0.7722], ["O", 0.1431, 0.229, 0.8969], ["N", 0.9493, 0.1439, 0.7102], ["N", 0.4651, 0.4976, 0.6555], ["N", 0.1276, 0.0693, 0.8486], ["N", 0.9902, 0.5249, 0.6557], ["N", 0.7804, 0.2547, 0.8162], ["N", 0.7133, 0.724, 0.9134], ["N", 0.4855, 0.9218, 0.7326], ["O", 0.8786, 0.2017, 0.6557], ["N", 0.5001, 0.1539, 0.8075], ["Si", 0.9688, 0.995, 0.7188], ["O", 0.1297, 0.5757, 0.9181], ["N", 0.3459, 0.6849, 0.6519], ["O", 0.9832, 0.6162, 0.803], ["Si", 0.5253, 0.962, 0.8888], ["Si", 0.2114, 0.134, 0.8838], ["N", 0.6393, 0.8091, 0.7609], ["N", 0.4837, 0.6907, 0.706], ["N", 0.9387, 0.3421, 0.7527], ["N", 0.2504, 0.3992, 0.841], ["Si", 0.5432, 0.6561, 0.8958], ["O", 0.2575, 0.987, 0.7788], ["O", 0.8048, 0.6666, 0.9612], ["O", 0.3763, 0.6655, 0.9642], ["Si", 0.7965, 0.2921, 0.7785], ["N", 0.2411, 0.7398, 0.6988], ["N", 0.0177, 0.0238, 0.9614], ["N", 0.9933, 0.8998, 0.8068], ["O", 0.0382, 0.4019, 0.8077], ["Si", 0.1502, 0.9982, 0.668], ["O", 0.4458, 0.2796, 0.7543], ["Si", 0.3616, 0.7421, 0.7238], ["Si", 0.9476, 0.0096, 0.8346], ["N", 0.9727, 0.4886, 0.8579], ["Si", 0.3685, 0.3805, 0.7407], ["Si", 0.7307, 0.6727, 0.8455], ["B", 0.542, 0.0527, 0.7143], ["B", 0.9634, 0.8791, 0.7749], ["O", 0.4686, 0.9668, 0.6532], ["N", 0.4961, 0.9951, 0.9619], ["N", 0.4862, 0.4729, 0.9628], ["Si", 0.8266, 0.5184, 0.6739], ["Si", 0.6199, 0.2569, 0.6902], ["N", 0.9785, 0.9619, 0.6542], ["Si", 0.4855, 0.6662, 0.6675], ["Si", 0.6365, 0.4266, 0.7438], ["N", 0.6566, 0.8025, 0.6542], ["N", 0.7057, 0.6333, 0.8064], ["N", 0.3017, 0.1669, 0.6561], ["Si", 0.4966, 0.3237, 0.9474], ["N", 0.6932, 0.161, 0.7074], ["N", 0.007, 0.0068, 0.7564], ["N", 0.8053, 0.8294, 0.7077], ["Si", 0.362, 0.517, 0.9488], ["Si", 0.3152, 0.8248, 0.6652], ["N", 0.7208, 0.8443, 0.9618], ["N", 0.691, 0.3463, 0.657], ["Si", 0.3809, 0.1553, 0.7834], ["B", 0.8275, 0.4974, 0.8668], ["Si", 0.6317, 0.2181, 0.8373], ["O", 0.3936, 0.5493, 0.9132], ["N", 0.5701, 0.5624, 0.8663], ["Si", 0.639, 0.7359, 0.7262], ["O", 0.8488, 0.628, 0.8535], ["N", 0.1812, 0.8626, 0.6536], ["Si", 0.6529, 0.1411, 0.9461], ["O", 0.1136, 0.0022, 0.7034], ["N", 0.0936, 0.4341, 0.7038], ["Si", 0.9877, 0.4853, 0.8956], ["N", 0.1624, 0.3184, 0.6567], ["O", 0.4408, 0.6092, 0.7972], ["N", 0.8092, 0.8584, 0.8537], ["N", 0.3321, 0.176, 0.9605], ["Si", 0.5851, 0.9412, 0.7651], ["N", 0.2628, 0.624, 0.7542], ["N", 0.8712, 0.0253, 0.9104], ["N", 0.4592, 0.8731, 0.7943], ["Si", 0.017, 0.2727, 0.6801], ["Si", 0.1696, 0.9759, 0.8147], ["Si", 0.8389, 0.6062, 0.7887], ["Si", 0.3236, 0.3337, 0.6692], ["Si", 0.8314, 0.1851, 0.7308], ["N", 0.6598, 0.4128, 0.7079], ["Si", 0.0673, 0.4293, 0.9403], ["O", 0.3414, 0.347, 0.7058], ["N", 0.5776, 0.8304, 0.8868], ["Si", 0.8543, 0.012, 0.9484], ["Si", 0.0777, 0.5774, 0.6898], ["Si", 0.7594, 0.8775, 0.8903], ["Si", 0.9321, 0.2459, 0.8252], ["B", 0.7423, 0.7347, 0.9454], ["O", 0.1862, 0.0234, 0.9105], ["N", 0.3712, 0.2463, 0.864], ["O", 0.977, 0.4678, 0.9643], ["N", 0.9216, 0.1535, 0.8567], ["Si", 0.815, 0.812, 0.6684], ["N", 0.56, 0.5444, 0.748], ["O", 0.8484, 0.5062, 0.8994], ["N", 0.9622, 0.3235, 0.9111], ["Si", 0.0983, 0.1684, 0.7777], ["N", 0.5437, 0.0417, 0.8529], ["Si", 0.3448, 0.9021, 0.9399]]}, "definitions": "The barrier for holes is the channel's valence edge less the insulator's, and that for electrons is the insulator's conduction edge less the channel's. By our own rule, the glass's valence edge passes over one filled level for every 20 anions, which in oxides usually puts it 0.2 to 0.7 eV under the highest, and with nitrogen can put it further. Its conduction edge passes over up to as many empty levels that are spread over fewer than ten atoms.", "run_times": ["r²SCAN and HSE06 on the channel's crystal (8 atoms): 8 s on 16 vCPUs (Intel Xeon).", "melt, quench and vibrations of the glass with PET-MAD, 6 runs (127 atoms): 2,430 to 2,977 s each on 4 vCPUs (AMD EPYC).", "r²SCAN relaxation of the glass in the DFT code, 5 runs (127 atoms): 113 to 867 s each on 16 vCPUs (AMD EPYC, Intel Xeon).", "levels of the glass in the DFT code, once with HSE06 and twice with dielectric-dependent PBE0, 5 runs (127 atoms): 139 to 190 s each on 16 vCPUs (AMD EPYC).", "r²SCAN relaxation of the glass in the DFT code, with no result: 272 s on 16 vCPUs (AMD EPYC).", "melt and quench of the insulator on the channel with PET-MAD, 10 runs (299 atoms): 1,435 to 1,891 s each on 16 vCPUs (AMD EPYC, Intel Xeon).", "r²SCAN relaxation of the stack in the DFT code, 10 runs (395 atoms): 134 to 508 s each on 16 vCPUs (AMD EPYC, Intel Xeon)."]}